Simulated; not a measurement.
{"formula": "LaPt2SbAs", "space_group": "P4/nmm", "property": "Bader charges", "method": {"name": "r²SCAN, with Bader's analysis of the density", "program": "our DFT code", "known_error": "In our tests on over 100 crystals, our DFT code's and VASP's mean charges of an element differed by 0.01 e in the median, and by about 0.3 e at most, in perchlorates, where our DFT code's match a calculation with all the electrons."}, "notes": ["Sites are numbered by element in the order of the structure's list, and are given only where an element's atoms differ by 0.05 e or more.", "A Bader charge is not an oxidation state: in a salt it's usually smaller, and in an alloy it also counts how the atoms share the space.", "Our own script averages the atoms' charges, and gives any maximum of the density on a bond between two like atoms of a non-metal or metalloid to those atoms.", "Electrons between the atoms, as in an electride, count as an atom's unless the density has a maximum there.", "The values leave out spin–orbit coupling."], "values": {"mean_charges_e": {"La": 1.67, "Pt": -0.93, "Sb": 0.3, "As": -0.11}, "charges_of_unlike_sites_e": {"Pt1": -0.98, "Pt2": -0.88}, "mean_basin_volumes_Å3": {"La": 22.1, "Pt": 22.8, "Sb": 21.2, "As": 18.1}}, "structure": {"origin_choice": 2, "cell": {"a": 4.619, "c": 10.025}, "sites": [["La", "2c", 0.25, 0.25, 0.2588], ["Pt", "2a", 0.75, 0.25, 0], ["Pt", "2c", 0.25, 0.25, 0.6038], ["Sb", "2c", 0.25, 0.25, 0.866], ["As", "2b", 0.75, 0.25, 0.5]], "relaxed_in": "r²SCAN", "starting_structure": "a calculated one from the Open Quantum Materials Database"}, "ground_state": {"method": "r²SCAN", "program": "our DFT code", "energy_above_hull_meV_per_atom": 42, "magnetic_order": "none"}, "run_times": {"this_property": ["Our DFT code, r²SCAN single point with Bader charges (10 atoms, 432 k-points): 33 s on 4 vCPUs (AMD EPYC)."]}}